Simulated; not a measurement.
{"formula": "C13H13ClFNO6", "space_group": "P2_1", "property": "effective masses", "method": {"name": "r²SCAN+rVV10 without spin–orbit coupling or phonons, as the bare bands' conductivity masses, averaged over each edge's carriers at 300 K", "program": "The DFT code and BoltzTraP2 26.3.1"}, "notes": ["A carrier's mass is the harmonic mean over directions.", "The distance to the next band is the least at one k-point, among the states within 0.1 eV of the edge.", "A density-of-states mass gives the effective density of states at 300 K, and can lie under the conductivity mass where a band isn't parabolic.", "Values are capped at 50 mₑ. A heavier mass is only rough, and the interpolation's noise can make it far too light.", "Coordinates of k are in the reciprocal axes of the conventional cell.", "The remaining notes are on the crystal's structure and ground state.", "In a crystal of molecules, the gap in r²SCAN+rVV10 was typically 35 to 45% narrower than by G₀W₀ in our tests."], "values": {"electron_mass_mₑ": "over 50", "electron_masses_by_direction_mₑ": {"at 14° from a": "over 50", "at 14° from the normal to the ab plane": "over 50", "along b": "over 50"}, "electron_density_of_states_mass_mₑ": 26, "effective_density_of_conduction_states_at_300_K_per_cm3": 3.3e+21, "conduction_bottom_at": "Γ", "distance_to_the_next_conduction_band_eV": 0.0, "hole_mass_mₑ": 14, "hole_masses_by_direction_mₑ": {"along b": 4.8, "at 3° from [101]": "over 50", "at 11° from [10−1]": "over 50"}, "hole_density_of_states_mass_mₑ": 11, "effective_density_of_valence_states_at_300_K_per_cm3": 8.6e+20, "valence_top_at": "zone-boundary point k = (0.5, 0, −0.5)", "distance_to_the_next_valence_band_eV": 0.02}, "structure": {"cell": {"a": 9.027, "b": 7.311, "c": 11.208, "beta": 111.8}, "sites": [["C", "2a", 0.0182, 0.0036, 0.4997], ["C", "2a", 0.0353, 0.4777, 0.6322], ["C", "2a", 0.0308, 0.3128, 0.0973], ["C", "2a", 0.0896, 0.5, 0.4385], ["C", "2a", 0.1971, 0.4516, 0.7016], ["C", "2a", 0.2511, 0.4754, 0.5089], ["C", "2a", 0.2661, 0.1399, 0.1753], ["C", "2a", 0.3092, 0.4535, 0.6424], ["C", "2a", 0.3521, 0.9142, 0.8637], ["C", "2a", 0.4297, 0.1228, 0.2849], ["C", "2a", 0.4382, 0.7818, 0.3279], ["C", "2a", 0.4674, 0.7838, 0.7264], ["C", "2a", 0.4865, 0.4405, 0.7189], ["H", "2a", 0.0069, 0.943, 0.8775], ["H", "2a", 0.0539, 0.704, 0.908], ["H", "2a", 0.0476, 0.9747, 0.3187], ["H", "2a", 0.0472, 0.3233, 0.0062], ["H", "2a", 0.0491, 0.5192, 0.3356], ["H", "2a", 0.1444, 0.0239, 0.5532], ["H", "2a", 0.2379, 0.917, 0.7831], ["H", "2a", 0.3348, 0.4731, 0.4602], ["H", "2a", 0.3371, 0.8702, 0.9509], ["H", "2a", 0.4096, 0.0476, 0.8769], ["H", "2a", 0.4001, 0.8195, 0.406], ["H", "2a", 0.4792, 0.1672, 0.6446], ["H", "2a", 0.5046, 0.4165, 0.8194], ["O", "2a", 0.1633, 0.7337, 0.2265], ["O", "2a", 0.1826, 0.2731, 0.1996], ["O", "2a", 0.2263, 0.0482, 0.079], ["O", "2a", 0.3172, 0.6293, 0.1333], ["O", "2a", 0.4075, 0.8931, 0.6415], ["O", "2a", 0.4548, 0.7789, 0.8399], ["N", "2a", 0.2943, 0.7097, 0.2206], ["Cl", "2a", 0.256, 0.4147, 0.8665], ["F", "2a", 0.4101, 0.1415, 0.4007]], "relaxed_in": "r²SCAN+rVV10", "starting_structure": "a measured one from the Crystallography Open Database"}, "ground_state": {"method": "r²SCAN+rVV10", "program": "dft", "energy_above_hull_meV_per_atom": 355, "magnetic_order": "none"}, "notes_on_the_results": {"notes": ["Electrons, whose edge lies at Γ: 96 mₑ at 14° from a, 350 at 14° from the normal to the ab plane and 470 along b, with a harmonic mean of 190. Their density-of-states mass, with all bands and valleys, is 25.7 mₑ. At the edge's own wavevector, the next band lies 0.02 eV higher. Among the states within 0.1 eV of the edge, that vertical distance falls to zero.", "The valence band comes within 0.02 eV of its top at Γ too.", "Holes, whose edge lies at the zone-boundary point k = (0.5, 0, −0.5): 4.78 mₑ along b, 160 at 3° from [101] and 870 at 11° from [10−1], with a harmonic mean of 13.8. Their band comes within 0.02 eV of that edge at Γ, where the gap counts as direct. Their density-of-states mass, with all bands and valleys, is 10.5 mₑ. At the edge's own wavevector, the next band lies 0.12 eV lower. Among the states within 0.1 eV of the edge, that vertical distance falls to about 0.02 eV.", "The remaining notes are on the crystal's structure and ground state.", "Its volume ends 6% smaller than in the measured structure from which it began. The calculation leaves out thermal and zero-point expansion."], "on_the_method": {"known_error": "We have no test on crystals of molecules or on bands as narrow as its electrons' and holes', whose masses depend strongly on the functional, and whose real carriers often hop as small polarons."}}, "run_times": {"this_property": ["r²SCAN+rVV10 single point with band energies, 5 runs (70 atoms, 18 k-points): from 23 s (bands at 26 k-points) to 2.6 min (bands at 320 k-points) on 16 vCPUs, summing to 7.0 min.", "BoltzTraP2, band interpolation and Boltzmann transport (70 atoms, 6 bands, 113 irreducible k-points): 3 s on 4 vCPUs (Intel Xeon).", "Together these used 1.9 vCPU-hours."]}}